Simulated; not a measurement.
{"formula": "LiBaAs", "space_group": "P-6m2", "property": "point defect", "of": {"defect": "Se on As's site"}, "method": {"name": "HSE06 supercell at one k-point, with the atoms held where r²SCAN+rVV10 left them after a search in PBEsol, and corrected for its size", "program": "VASP 6.6.1, with our DFT code for the band gap and the permittivities, and pydefect 0.10.1 for the correction"}, "notes": ["Charges from +1 to −1 were calculated, in a supercell of 48 atoms whose images lie 11.9 Å apart. There, at one mean-value k-point, away from Γ, VASP relaxed nine defect structures with PBEsol, and then, with r²SCAN+rVV10, the best at each charge that the defect held. A relaxation stops, often at its first step in the second functional, once it is predicted to gain under 4 meV more in the first or 8 meV in the second, and that gain is counted. One that runs out of steps may have up to 50 meV left. The size correction (after Kumagai and Oba) uses a static permittivity of 14 to 31 by axis.", "Only the nearest neighbours are listed, so longer bonds may be left out.", "A shallow level's depth isn't the hybrid's own, since the model takes its mass and permittivity from the study in r²SCAN.", "The remaining notes are on the crystal's structure and ground state.", "A real form can lie above another if it is made at high pressure or temperature. DFT can also misrank two forms, as r²SCAN puts rutile above anatase, and hcp Co above bcc."], "caution": "Some of these results are doubtful; see the notes after them.", "values": {"host_band_gap_eV": 1.22, "stable_charges": [1, 0], "transition_levels": [{"charges": "+1/0", "above_valence_band_eV": 1.22, "below_conduction_band_eV": 0.0, "kind": "shallow donor"}]}, "structure": {"cell": {"a": 4.506, "c": 4.571}, "sites": [["Li", "1a", 0, 0, 0], ["Ba", "1d", "1/3", "2/3", 0.5], ["As", "1e", "2/3", "1/3", 0]], "relaxed_in": "r²SCAN+rVV10", "starting_structure": "a calculated one from the Materials Project"}, "ground_state": {"method": "r²SCAN+rVV10", "program": "our DFT code", "energy_above_hull_meV_per_atom": 44, "magnetic_order": "none"}, "notes_on_the_results": {"notes": ["VASP then ran HSE06 on two of the defect's structures and on the perfect cell, with the atoms held. Those are the states that were stable in r²SCAN or might become so, and the hybrid hasn't tested any other charge. The valence-band top is the perfect cell's highest level, moved by r²SCAN's step from its k-point to the true top, and the gap of 1.2 eV is HSE06's by our DFT code.", "As the Fermi level rises through the gap, the defect's charge goes from +1 to 0. (+1/0) is shallow: no deeper state of its electron was found, and a hydrogen-like model with a calculated band mass of 0.21 free-electron masses binds it by under 0.01 eV. No negative state was found to be stable in the gap.", "Counting from the valence-band top, the study from r²SCAN+rVV10's energies, in the same gap, has (+1/0) shallow, under 0.01 eV from the conduction-band bottom by a hydrogen-like model.", "At a charge of +1, it has 3 Li at 2.61 Å and 6 Ba at 3.52 Å, where As had 3 Li at 2.60 Å and 6 Ba at 3.46 Å.", "At a charge of −1 the extra electrons spread widely from each of the search's usual starting structures that settled in PBEsol, whose conduction band lies too low. So three distorted starting structures were relaxed again at a k-point where that band lies 0.08 eV higher. None gave a settled structure with those electrons localised in the gap. A DX centre isn't ruled out.", "The remaining notes are on the crystal's structure and ground state.", "The crystal lies 44 meV per atom above another structure of this formula, one built by analogy with a form of LiBaP, in space group P6_3/mmc.", "At its size, the gap in r²SCAN+rVV10 is typically 20 to 40% too narrow, by our tests, and can be under half the real one."], "on_the_method": {"known_error": "Twenty donors' levels were 0.13 eV from measured ones on average, but the eight deeper than 0.1 eV were 0.3 off and the worst 1.2."}}, "run_times": {"this_property": ["Our DFT code, r²SCAN single point, 2 runs (3 atoms): 7 s (5×5×5 k-mesh) and 7 s (8×8×8 k-mesh) on 4 vCPUs (AMD EPYC).", "Our DFT code, r²SCAN single point with band energies, 2 runs (3 atoms, 7×7×7 k-mesh): 7 s (bands at 3 k-points) and 11 s (bands at 133 k-points) on 4 vCPUs (AMD EPYC).", "Our DFT code, HSE06 single point with band energies (3 atoms, 6×6×6 k-mesh, bands at 1 k-point): 21 s on 16 vCPUs (AMD EPYC).", "Our DFT code, r²SCAN single point with band energies (3 atoms, 7×7×7 k-mesh, bands at 4 k-points): 8 s on 4 vCPUs (Intel Xeon).", "Our DFT code, r²SCAN DFPT Γ-point phonons, permittivity and Born charges with their ground state (3 atoms, 7×7×7 k-mesh, further k-points of its own for the field's response): 59 s on 4 vCPUs (Intel Xeon).", "pydefect, finite-size charge corrections, 12 runs: 2 to 3 s each on 4 vCPUs (AMD EPYC), summing to 26 s.", "Its runs, timed or not, include those on the perfect crystal, and the semilocal search for the defect's structures."]}}